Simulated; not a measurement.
{"formula": "MgVTeO6", "space_group": "P-31c", "property": "band gap and magnetic moments under pressure", "method": {"name": "r²SCAN, from cells of slightly less and more volume with the shape and atoms relaxed, at 0 K", "program": "dft", "known_error": "In our tests of r²SCAN on nine mostly stiff crystals without moments, the gap's dE/d ln V was on average 1.0 eV from the measured one and its dE/dP 7 meV per GPa, though a soft crystal's error per GPa can be many times that, and those tests say nothing of a magnet's slopes."}, "notes": ["The slopes leave out spin–orbit coupling, which can change them.", "The remaining notes are on the crystal's structure and ground state.", "r²SCAN can choose the wrong magnetic order, or give one to a crystal that really has none."], "caution": "Some of these results are doubtful; see the notes after them.", "values": {"gap_slope_with_pressure_meV_per_GPa": -7.3, "gap_slope_with_log_volume_eV": 0.87, "least_direct_gap_slope_with_log_volume_eV": 1.0, "log_moment_slope_with_log_volume": 0.21, "hydrostatic_bulk_modulus_GPa": 119}, "structure": {"cell": {"a": 5.038, "c": 9.031}, "sites": [["Mg", "2b", 0, 0, 0], ["V", "2c", "1/3", "2/3", 0.25], ["Te", "2d", "2/3", "1/3", 0.25], ["O", "12i", 0.0006, 0.3556, 0.6347]], "relaxed_in": "r²SCAN", "starting_structure": "a calculated one from the Alexandria database"}, "ground_state": {"method": "r²SCAN", "program": "dft", "energy_above_hull_meV_per_atom": 81, "band_gap_eV": 0.73, "band_gap_with_spin_orbit_eV": 0.73, "magnetic_order": "ferromagnetic", "kind_of_order_is_decided_in_this_method": false}, "notes_on_the_results": {"notes": ["With 2% less and more volume (steps of 0.02 in ln V), and the shape and atoms relaxed, in the same magnetic order, the pressure changes by +2.52 and −2.25 GPa, which is a bulk modulus of 119 GPa. Each 1% of volume changes a by 0.20% and c by 0.60%.", "The r²SCAN gap changes by −17 meV when squeezed and by +18 meV when stretched, so dE/d ln V is 0.87 eV and dE/dP is −7.3 meV per GPa.", "The least direct gap changes by −20 meV when squeezed and by +20 meV when stretched, so its dE/d ln V is 1.00 eV and its dE/dP is −8.4 meV per GPa.", "The integral of the spin density's size, which is 0.14 μB per atom, changes by −0.43% when squeezed and by +0.42% when stretched, so d ln m/d ln V is 0.21. The net moment doesn't change.", "A slope of under 1 eV in the volume is within the method's error, so even its sign is unsure.", "The remaining notes are on the crystal's structure and ground state.", "The magnetic order is undecided, since the lowest states are too close to rank with confidence.", "The gap depends on the order: in r²SCAN and on the same k-points, another state, with opposed spins and no net moment, has a gap that is 0.05 eV wider.", "A distortion to a lower symmetry strains the crystal by up to 2.0% and shifts atoms by up to 0.05 Å, which is averaged out in the structure that is given.", "Without a U, the gap in r²SCAN of a compound with moments on an open d shell can be several times too narrow."]}, "run_times": {"this_property": ["r²SCAN relaxation in a fixed cell, 7 runs (18 atoms, 180 k-points, spin-polarised): from 17 s (1 step) to 47 s (6 steps) on 16 vCPUs (AMD EPYC), summing to 3.8 min.", "r²SCAN single point with band energies, 3 runs (18 atoms, 180 k-points, bands at 48 k-points, spin-polarised): 16 to 20 s each on 16 vCPUs (AMD EPYC), summing to 53 s.", "Together these used 75 vCPU-minutes."]}}